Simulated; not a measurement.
{"formula": "Sr4CuAu3", "space_group": "Pmm2", "property": "electric field gradients and quadrupole couplings", "method": {"name": "r²SCAN", "program": "dft", "known_error": "These runs use's own PAW data, which differ from the ground state's."}, "notes": ["The gradients are for atoms at rest. Vzz is the tensor's principal value of largest size. A coupling is the size of eQVzz/h, for the isotope's tabulated quadrupole moment Q (Stone, IAEA, INDC(NDS)-0833, 2021). A site's number counts its element's sites in the structure's order.", "Spin–orbit coupling is left out, which can move the gradients at and beside Au. In our tests it moved some heavy elements' by next to nothing, and Bi's in Bi₂Se₃ by over half."], "caution": "Some of these results are doubtful; see the notes after them.", "values": {"sites": {"Sr1": {"Vzz_1e21_V_per_m2": 3.0, "asymmetry": 0.45, "isotope": "87Sr", "quadrupole_coupling_size_MHz": 22.1, "highest_NQR_line_MHz": 3.62}, "Sr2": {"Vzz_1e21_V_per_m2": 2.17, "asymmetry": 0.69, "isotope": "87Sr", "quadrupole_coupling_size_MHz": 16.0, "highest_NQR_line_MHz": 2.56}, "Sr3": {"Vzz_1e21_V_per_m2": -1.51, "asymmetry": 0.61, "isotope": "87Sr", "quadrupole_coupling_size_MHz": 11.2, "highest_NQR_line_MHz": 1.8}, "Sr4": {"Vzz_1e21_V_per_m2": 1.63, "asymmetry": 0.58, "isotope": "87Sr", "quadrupole_coupling_size_MHz": 12.0, "highest_NQR_line_MHz": 1.95}, "Cu": {"Vzz_1e21_V_per_m2": -3.52, "asymmetry": 0.95, "isotope": "63Cu", "quadrupole_coupling_size_MHz": 18.7, "highest_NQR_line_MHz": 10.7}, "Au1": {"Vzz_1e21_V_per_m2": 16.5, "asymmetry": 0.87, "Vzz_axis": "along a", "isotope": "197Au", "quadrupole_coupling_size_MHz": 219, "highest_NQR_line_MHz": 122}, "Au2": {"Vzz_1e21_V_per_m2": 12.2, "asymmetry": 0.46, "Vzz_axis": "along a", "isotope": "197Au", "quadrupole_coupling_size_MHz": 162, "highest_NQR_line_MHz": 83.8}, "Au3": {"Vzz_1e21_V_per_m2": 12.5, "asymmetry": 0.33, "Vzz_axis": "along a", "isotope": "197Au", "quadrupole_coupling_size_MHz": 165, "highest_NQR_line_MHz": 84.1}}}, "structure": {"cell": {"a": 4.375, "b": 4.618, "c": 11.569}, "sites": [["Sr", "1a", 0, 0, 0], ["Sr", "1b", 0, 0.5, 0.2792], ["Sr", "1c", 0.5, 0, 0.4993], ["Sr", "1d", 0.5, 0.5, 0.7777], ["Cu", "1a", 0, 0, 0.6962], ["Au", "1b", 0, 0.5, 0.5767], ["Au", "1c", 0.5, 0, 0.2168], ["Au", "1d", 0.5, 0.5, 0.0604]], "relaxed_in": "r²SCAN", "starting_structure": "a calculated one from the Alexandria database"}, "ground_state": {"method": "r²SCAN", "program": "dft", "energy_above_hull_meV_per_atom": 16, "magnetic_order": "none"}, "notes_on_the_results": {"notes": ["By Löwdin's projections in the DFT code, Au1's d orbitals hold 9.70 electrons, and dxy + dx²−y² − (dxz + dyz)/2 − dz² is 0.00, with z along the axis of Vzz; Au2's d orbitals hold 9.71 electrons, and dxy + dx²−y² − (dxz + dyz)/2 − dz² is 0.00, with z along the axis of Vzz; Au3's d orbitals hold 9.71 electrons, and dxy + dx²−y² − (dxz + dyz)/2 − dz² is 0.00, with z along the axis of Vzz. These counts move charge from anions to cations, so they compare only between sites with like neighbours, and to about 0.03 electron. A positive imbalance makes Vzz more positive, but uneven p orbitals, which aren't counted, often outweigh it.", "The gradient at Au1, Au2 and Au3 is less sure than the known error says. Those of linear gold(I) were 11 to 38% too small, and those of square-planar gold(III) up to 1.9 mm/s off, most of all where the measured one is near zero.", "At Sr1, Sr2, Sr3, Sr4 and Cu, a coarser mesh of k-points may change the gradient by up to a quarter, or by 0.04 × 10²¹ V/m² where it is small.", "Where the asymmetry is near 1, Vzz's sign and axis say little."]}, "run_times": {"this_property": ["r²SCAN single point with electric field gradients (8 atoms, 1,680 k-points): 3.6 min on 4 vCPUs (Intel Xeon).", "r²SCAN single point with electric field gradients on a coarser k-mesh as a check (8 atoms, 792 k-points): 71 s on 4 vCPUs (Intel Xeon).", "r²SCAN single point (8 atoms, 384 k-points): 65 s on 4 vCPUs (AMD EPYC).", "Together these used 23 vCPU-minutes."]}}